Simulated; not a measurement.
{"formula": "CsCuUSe3", "space_group": "Cmcm", "property": "infrared spectrum", "method": {"name": "r²SCAN+rVV10, from the harmonic vibrations at Γ and the Born charges, with those charges from Berry phases, and with the electronic permittivity in HSE06", "program": "dft", "known_error": "In our tests of r²SCAN on 200 measured infrared and Raman lines of 41 crystals, half of the frequencies were within 1.6% and nine in ten within 7%, soft ones worst, but no intensity was compared with a measurement; none of those tests was on a magnet."}, "notes": ["By symmetry, the optical modes are 5Ag + 4B1g + B2g + 5B3g, seen in Raman spectra alone; 6B1u + 6B2u + 4B3u, seen in infrared spectra alone; and 2Au, seen in neither.", "Only a few kinds of bond are examined in naming a mode's motion, so it may also stretch others.", "The lines are at their harmonic, transverse frequencies. Stability away from Γ wasn't calculated. Intensities are areas, averaged over directions and for a mole of the formula as it's written. A relative one has the largest as 100, and is null where symmetry forbids the line. Brackets give the direction of the field that is absorbed. Only the main shares of the kinetic energy are given.", "The values leave out spin–orbit coupling.", "The remaining notes are on the crystal's structure and ground state.", "A partly filled 5f shell has several states in r²SCAN, and a calculation can end in one that is up to 0.1 eV per atom above the lowest, with another gap and another ranking of the magnetic orders.", "The ground state's moments on uranium are the spins alone, without the orbital moments that spin–orbit coupling brings. The real moments on uranium, and their order, may be quite different, or they may vanish.", "r²SCAN puts the filled 5f levels of uranium too high and the empty ones too low, so the real gap may be much wider than r²SCAN's.", "With spin–orbit coupling a gap in r²SCAN+rVV10 is usually too narrow, so it needn't be nearer the real one than the gap without.", "r²SCAN+rVV10 can choose the wrong magnetic order, or give one to a crystal that really has none."], "caution": "Some of these results are doubtful; see the notes after them.", "values": {"infrared_active_lines": 16, "strongest_line_cm-1": 143, "its_intensity_km_per_mol": 365, "total_intensity_km_per_mol": 923, "highest_polar_longitudinal_frequency_cm-1": 228, "lines": [{"frequency_cm-1": 39, "symmetry": "B1u (∥ c)", "relative_intensity": 0, "raman_active": false, "kinetic_energy": "U 42%, Cs 32%, Se 24%"}, {"frequency_cm-1": 48, "symmetry": "B1g", "relative_intensity": null, "raman_active": true, "kinetic_energy": "Cs 82%"}, {"frequency_cm-1": 50, "symmetry": "Au", "relative_intensity": null, "raman_active": false, "kinetic_energy": "U 68%, Se 32%"}, {"frequency_cm-1": 56, "symmetry": "B3g", "relative_intensity": null, "raman_active": true, "kinetic_energy": "Cs 99%"}, {"frequency_cm-1": 57, "symmetry": "Ag", "relative_intensity": null, "raman_active": true, "kinetic_energy": "Cs 40%, Se 33%, Cu 27%"}, {"frequency_cm-1": 60, "symmetry": "B3u (∥ a)", "relative_intensity": 0, "raman_active": false, "kinetic_energy": "Cs 79%"}, {"frequency_cm-1": 65, "symmetry": "B1u (∥ c)", "relative_intensity": 2, "raman_active": false, "kinetic_energy": "Cs 47%, U 34%, Se 18%"}, {"frequency_cm-1": 72, "symmetry": "B1g", "relative_intensity": null, "raman_active": true, "kinetic_energy": "Cu 57%, Se 27%, Cs 16%"}, {"frequency_cm-1": 74, "symmetry": "Ag", "relative_intensity": null, "raman_active": true, "kinetic_energy": "Cs 58%, Se 23%, Cu 19%"}, {"frequency_cm-1": 78, "symmetry": "B2u (∥ b)", "relative_intensity": 6, "raman_active": false, "kinetic_energy": "Se 34%, Cs 32%, Cu 28%"}, {"frequency_cm-1": 79, "symmetry": "B3u (∥ a)", "relative_intensity": 1, "raman_active": false, "kinetic_energy": "Cu 58%, Se 25%, U 16%"}, {"frequency_cm-1": 81, "symmetry": "B2u (∥ b)", "relative_intensity": 5, "raman_active": false, "kinetic_energy": "Cs 47%, U 29%, Se 19%"}, {"frequency_cm-1": 85, "symmetry": "B3g", "relative_intensity": null, "raman_active": true, "kinetic_energy": "Se 59%, Cu 40%"}, {"frequency_cm-1": 93, "symmetry": "B1u (∥ c)", "relative_intensity": 20, "raman_active": false, "kinetic_energy": "Se 41%, U 32%, Cu 27%"}, {"frequency_cm-1": 112, "symmetry": "B2g", "relative_intensity": null, "raman_active": true, "kinetic_energy": "Se 100%"}, {"frequency_cm-1": 116, "symmetry": "B2u (∥ b)", "relative_intensity": 0, "raman_active": false, "kinetic_energy": "U 69%, Cu 23%"}, {"frequency_cm-1": 118, "symmetry": "B1g", "relative_intensity": null, "raman_active": true, "kinetic_energy": "Se 96%"}, {"frequency_cm-1": 141, "symmetry": "Au", "relative_intensity": null, "raman_active": false, "kinetic_energy": "Se 68%, U 32%"}, {"frequency_cm-1": 143, "symmetry": "B3u (∥ a)", "relative_intensity": 100, "raman_active": false, "kinetic_energy": "Se 65%, U 33%"}, {"frequency_cm-1": 146, "symmetry": "B1g", "relative_intensity": null, "raman_active": true, "kinetic_energy": "Se 67%, Cu 33%", "motion": "stretches Cu–Se"}, {"frequency_cm-1": 146, "symmetry": "B3g", "relative_intensity": null, "raman_active": true, "kinetic_energy": "Se 92%"}, {"frequency_cm-1": 148, "symmetry": "B3u (∥ a)", "relative_intensity": 0, "raman_active": false, "kinetic_energy": "Se 70%, Cu 30%", "motion": "stretches Cu–Se"}, {"frequency_cm-1": 152, "symmetry": "Ag", "relative_intensity": null, "raman_active": true, "kinetic_energy": "Se 94%"}, {"frequency_cm-1": 154, "symmetry": "B2u (∥ b)", "relative_intensity": 1, "raman_active": false, "kinetic_energy": "Se 94%"}, {"frequency_cm-1": 160, "symmetry": "Ag", "relative_intensity": null, "raman_active": true, "kinetic_energy": "Se 70%, Cu 30%", "motion": "stretches Cu–Se"}, {"frequency_cm-1": 165, "symmetry": "B1u (∥ c)", "relative_intensity": 24, "raman_active": false, "kinetic_energy": "Se 52%, U 27%, Cu 20%"}, {"frequency_cm-1": 175, "symmetry": "B2u (∥ b)", "relative_intensity": 2, "raman_active": false, "kinetic_energy": "Se 55%, U 34%"}, {"frequency_cm-1": 182, "symmetry": "Ag", "relative_intensity": null, "raman_active": true, "kinetic_energy": "Se 80%, Cu 20%", "motion": "stretches Cu–Se"}, {"frequency_cm-1": 190, "symmetry": "B1u (∥ c)", "relative_intensity": 66, "raman_active": false, "kinetic_energy": "Se 73%, U 21%"}, {"frequency_cm-1": 193, "symmetry": "B3g", "relative_intensity": null, "raman_active": true, "kinetic_energy": "Se 53%, Cu 47%", "motion": "stretches Cu–Se"}, {"frequency_cm-1": 194, "symmetry": "B2u (∥ b)", "relative_intensity": 16, "raman_active": false, "kinetic_energy": "Se 55%, Cu 24%, U 21%", "motion": "stretches Cu–Se"}, {"frequency_cm-1": 200, "symmetry": "B1u (∥ c)", "relative_intensity": 8, "raman_active": false, "kinetic_energy": "Se 56%, Cu 36%", "motion": "stretches Cu–Se"}, {"frequency_cm-1": 204, "symmetry": "B3g", "relative_intensity": null, "raman_active": true, "kinetic_energy": "Se 95%"}]}, "structure": {"cell": {"a": 4.11, "b": 15.735, "c": 10.737}, "sites": [["Cs", "4c", 0, 0.259, 0.25], ["Cu", "4c", 0, 0.5358, 0.25], ["U", "4a", 0, 0, 0], ["Se", "4c", 0, 0.9456, 0.25], ["Se", "8f", 0, 0.3808, 0.5603]], "relaxed_in": "r²SCAN+rVV10", "starting_structure": "a measured one from the Crystallography Open Database"}, "ground_state": {"method": "r²SCAN+rVV10", "program": "dft", "energy_above_hull_meV_per_atom": 0, "magnetic_order": "ferromagnetic", "kind_of_order_is_decided_in_this_method": false}, "notes_on_the_results": {"notes": ["The field's k-mesh was a little too coarse. So HSE06's response is corrected by half of the change that PBEsol+U shows from that mesh to a converged one, since HSE06's electronic permittivity changed by about that share in our tests. Uncorrected, the mean electronic permittivity is 5.79. In our tests HSE06's electronic permittivity was 5% below the measured one in MnO, and 7 to 25% below PBEsol+U's in four oxides.", "The Born charges, as means over directions and each element's atoms, are 1.44 for Cs, 0.23 for Cu, 4.43 for U and −2.03 for Se. A line's dipole needn't follow from the mean Born charges, since their principal values run from 1.11 to 2.01 for Cs, from 1.66 to 6.07 for U and from −4.18 to −0.83 for Se.", "The remaining notes are on the crystal's structure and ground state.", "The magnetic order is undecided, since the lowest states are too close to rank with confidence."]}, "run_times": {"this_property": ["r²SCAN+rVV10 finite-difference Γ-point phonons with their ground state (12 atoms, 120 k-points, spin-polarised): 28 min on 16 vCPUs (Intel Xeon).", "r²SCAN+rVV10 single point with Berry-phase polarisation, 16 runs (12 atoms, 324 k-points, spin-polarised): 4.5 to 26 min each on 16 vCPUs, summing to 3.3 h.", "HSE06 single point (12 atoms, 24 k-points, spin-polarised): 12 min on 16 vCPUs (AMD EPYC).", "HSE06 DFPT permittivity and Born charges with their ground state (12 atoms, 24 k-points, spin-polarised): 30 min on 32 vCPUs (AMD EPYC).", "PBEsol+U single point, 5 runs (12 atoms, spin-polarised): from 26 s (20 k-points, light settings) to 2.5 min (48 k-points) on 4 vCPUs, summing to 6.5 min.", "PBEsol+U single point (12 atoms, 48 k-points, spin-polarised): 1.7 min on 16 vCPUs (AMD EPYC).", "PBEsol+U search for the lowest filling of the orbitals, 2 runs (12 atoms, 10 k-points, spin-polarised, light settings): 26 s to 5.4 min each on 4 vCPUs.", "PBEsol+U single point with band energies (12 atoms, 120 k-points, bands at 52 k-points, spin-polarised): 51 s on 16 vCPUs (Intel Xeon).", "PBEsol+U single point with band energies, 2 runs (12 atoms, 120 k-points, spin-polarised): 2.5 min (bands at 11 k-points) and 2.6 min (bands at 15 k-points) on 4 vCPUs (Intel Xeon).", "PBEsol+U DFPT permittivity and Born charges with their ground state (12 atoms, 24 k-points, spin-polarised): 3.4 min on 16 vCPUs (Intel Xeon).", "PBEsol+U DFPT permittivity and Born charges with their ground state (12 atoms, 80 k-points, 288-point k-mesh for the field's response in a reduced basis, spin-polarised): 9.3 min on 32 vCPUs (Intel Xeon).", "Together these used 87 vCPU-hours."]}}